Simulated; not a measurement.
{"formula": "CaTi4O8", "space_group": "P-1", "property": "electronic permittivity and Born charges", "method": {"name": "HSE06 perturbation theory, with the ions held, on the structure from r²SCAN+U (U = 1.4 eV on Ti), in its magnetic order and averaged over that order's domains", "program": "dft", "known_error": "In our tests of HSE06 on 15 magnetic insulators, beside four in which it gave no value or didn't finish, the electronic permittivity was typically 6% from the measured one, and no crystal's mean error was much over 10%, except in two compounds of Eu, whose values were 20 and 51% too high."}, "notes": ["The indices and the reflectance, at normal incidence, hold well below the gap and above the vibrations, and the polarisability is by Clausius and Mossotti's relation. A single permittivity is a mean over directions, and the single index and the reflectance follow from the mean electronic permittivity. The principal indices are listed lowest first, and the birefringence is their spread.", "Tensors have x along a and y in the plane of a and b, and a Born tensor is that of the atom at its site's listed position, with a row for each direction of the field. An element's sites are numbered in the structure's order.", "The structure's stability wasn't tested in HSE06.", "The remaining notes are on the crystal's structure and ground state.", "r²SCAN+U can choose the wrong magnetic order, or give one to a crystal that really has none.", "A U can give moments to a compound with one d electron that really has none, as it does the metal SrVO₃, and VO₂, whose ions really pair.", "With a U, an order of the d orbitals can distort a crystal far more than it really does."], "caution": "Some of these results are doubtful; see the notes after them.", "structure": {"cell": {"a": 5.997, "b": 6.018, "c": 6.263, "alpha": 61.53, "beta": 77.96, "gamma": 60.61}, "sites": [["Ca", "1a", 0, 0, 0], ["Ti", "2i", 0.0105, 0.7138, 0.5636], ["Ti", "2i", 0.4983, 0.2478, 0.5059], ["O", "2i", 0.1543, 0.3153, 0.695], ["O", "2i", 0.1563, 0.8399, 0.6918], ["O", "2i", 0.303, 0.6902, 0.3324], ["O", "2i", 0.32, 0.1929, 0.3149]], "relaxed_in": "r²SCAN+U (U = 1.4 eV on Ti)", "starting_structure": "a calculated one from the Alexandria database"}, "values": {"electronic_permittivity": 4.1, "refractive_index": 2.03, "principal_refractive_indices": [1.639, 2.16, 2.227], "birefringence": 0.588, "reflectance_below_the_gap": 0.115, "electronic_polarisability_Å3_per_formula_unit": 21.0, "electronic_permittivity_tensor": [[4.8, -0.15, -0.02], [-0.15, 4.82, 0.04], [-0.02, 0.04, 2.69]], "born_charges_e": [{"site": "Ca", "mean": 2.66, "tensor": [[2.04, 0.19, 0.12], [0.22, 2.23, 0], [-0.03, 0.01, 3.7]]}, {"site": "Ti1", "mean": 4.74, "tensor": [[5.96, 0.04, -0.61], [0.2, 6.27, 0.17], [-0.09, 0.01, 1.99]]}, {"site": "Ti2", "mean": 3.16, "tensor": [[4.64, 0.5, 1.02], [0.22, 3.39, -0.04], [0.17, 0.11, 1.46]]}, {"site": "O1", "mean": -2.24, "tensor": [[-2.36, -0.58, 0.22], [-0.19, -2.93, 0], [0.21, 0.24, -1.44]]}, {"site": "O2", "mean": -2.31, "tensor": [[-2.67, -0.52, -0.01], [-0.6, -2.85, -0.32], [-0.12, -0.32, -1.41]]}, {"site": "O3", "mean": -2.22, "tensor": [[-2.95, 0, -0.39], [0.03, -2.25, 0.16], [-0.16, 0.03, -1.45]]}, {"site": "O4", "mean": -2.46, "tensor": [[-3.64, 0.46, -0.29], [0.23, -2.75, 0.03], [0.01, -0.07, -1.0]]}]}, "ground_state": {"method": "r²SCAN+U", "program": "dft", "energy_above_hull_meV_per_atom": 76, "magnetic_order": "antiferromagnetic"}, "notes_on_the_results": {"notes": ["Where the gap without exact exchange is narrow or closed, as it is here, HSE06's electronic permittivity can be far off.", "The remaining notes are on the crystal's structure and ground state.", "The crystal's relaxation began in space group C2/m with 13 atoms in the primitive cell, and didn't keep that symmetry.", "Against the structure on which the magnetic orders were first compared, the lowest one's relaxation shifts atoms by up to 0.07 Å."]}, "run_times": {"this_property": ["HSE06 single point (13 atoms, 4×4×4 k-mesh, spin-polarised): 16 min on 16 vCPUs (AMD EPYC).", "HSE06 DFPT permittivity and Born charges with their ground state (13 atoms, 4×4×4 k-mesh, 4×4×4 k-mesh for the field's response in a reduced basis, 6×6×6 k-mesh for the sum of the electric susceptibility, 2×2×2 k-mesh for the exact exchange in that response, spin-polarised): 79 min on 32 vCPUs (AMD EPYC).", "Together these used 46 vCPU-hours."]}}